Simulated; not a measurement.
{"formula": "Ag2Al2Te3S", "space_group": "C2", "property": "point defect", "of": {"defect": "F on S's site"}, "method": {"name": "HSE06 supercell at one k-point, with the atoms held where r²SCAN+rVV10 left them after a search in PBEsol, and corrected for its size", "program": "VASP 6.6.1, with our DFT code for the band gap and the permittivities, and pydefect 0.10.1 for the correction", "known_error": "Twenty donors' levels were 0.13 eV from measured ones on average, but the eight deeper than 0.1 eV were 0.3 off and the worst 1.2."}, "notes": ["Charges from +1 to −1 were calculated, in a supercell of 48 atoms whose images lie 11.5 Å apart. There, at one mean-value k-point, away from Γ, VASP relaxed eleven defect structures with PBEsol, and then, with r²SCAN+rVV10, the best at each charge that the defect held. A relaxation stops, often at its first step in the second functional, once it is predicted to gain under 4 meV more in the first or 8 meV in the second, and that gain is counted. One that runs out of steps may have up to 50 meV left. The size correction (after Kumagai and Oba) uses a static permittivity of 8.9 to 9.5 by axis.", "Only the nearest neighbours are listed, so longer bonds may be left out.", "The remaining notes are on the crystal's structure and ground state.", "r²SCAN+rVV10 puts Cu's and Ag's filled d levels too high, so such a compound's gap is typically 0.6 to 1.1 eV too narrow, and can close."], "structure": {"cell": {"a": 12.931, "b": 6.252, "c": 6.12, "beta": 116.75}, "sites": [["Ag", "4c", 0.1121, 0, 0.8313], ["Al", "4c", 0.1183, 0.4647, 0.3849], ["Te", "2a", 0, 0.7032, 0], ["Te", "4c", 0.2476, 0.2207, 0.2635], ["S", "2b", 0, 0.2751, 0.5]], "relaxed_in": "r²SCAN+rVV10", "starting_structure": "a calculated one, made by putting other elements into a structure from the Materials Project or the Crystallography Open Database and relaxing it with the learned potential PET-OMat"}, "values": {"host_band_gap_eV": 2.15, "stable_charges": [1, -1], "transition_levels": [{"charges": "+1/-1", "above_valence_band_eV": 1.26, "below_conduction_band_eV": 0.9}]}, "ground_state": {"method": "r²SCAN+rVV10", "program": "our DFT code", "energy_above_hull_meV_per_atom": 37, "magnetic_order": "none"}, "notes_on_the_results": {"notes": ["VASP then ran HSE06 on three of the defect's structures and on the perfect cell, with the atoms held. Those are the states that were stable in r²SCAN or might become so, and the hybrid hasn't tested any other charge. The valence-band top is the perfect cell's highest level, moved by r²SCAN's step from its k-point to the true top, and the gap of 2.2 eV is HSE06's by our DFT code. These values leave out spin–orbit coupling, which narrows the ground state's gap by 0.09 eV.", "As the Fermi level rises through the gap, the defect's charge goes from +1 to −1. (+1/−1) lies 1.26 eV above the valence-band top and 0.90 eV below the conduction-band bottom. It takes more than one electron at once (negative U), and there the charge 0 lies 0.49 eV higher.", "Counting from the valence-band top, the study from r²SCAN+rVV10's energies, in the same gap, has (+1/−1) at 1.05 eV.", "At a charge of +1, it has 2 Al at 1.86 Å, where S had 2 Al at 2.28 Å and 2 Ag at 2.55 Å (of which 2 Ag are now 4.12 to 4.16 Å away), and lies 0.9 Å off the site, and 2 Ag atoms have moved 0.9 to 1.0 Å away from the defect's site. At a charge of −1, it has 2 Al at 1.77 to 1.97 Å, where S had 2 Al at 2.28 Å and 2 Ag at 2.55 Å (of which 2 Ag are now 3.20 Å away), and lies 1.4 Å off the site, and one Al atom has moved 0.8 Å towards the defect's site."]}, "run_times": {"this_property": ["Our DFT code, r²SCAN single point, 2 runs (8 atoms): 8 s (48 k-points) and 11 s (180 k-points) on 4 vCPUs.", "Our DFT code, r²SCAN single point with band energies, 3 runs (8 atoms): from 8 s (48 k-points, bands at 5 k-points) to 20 s (48 k-points, bands at 106 k-points) on 4 vCPUs, summing to 36 s.", "Our DFT code, HSE06 single point with band energies (8 atoms, 50 k-points, bands at 4 k-points): 2.2 min on 16 vCPUs (AMD EPYC).", "Our DFT code, r²SCAN DFPT Γ-point phonons, permittivity and Born charges with their ground state (8 atoms, 72 k-points, further k-points of its own for the field's response): 76 s on 16 vCPUs (Intel Xeon).", "pydefect, finite-size charge corrections, 12 runs: 2 to 3 s each on 4 vCPUs (AMD EPYC), summing to 27 s.", "Its runs, timed or not, include those on the perfect crystal, and the semilocal search for the defect's structures."]}}